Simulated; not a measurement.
{"formula": "RhIrPdPt", "space_group": "R3m", "property": "band gap", "method": {"name": "HSE06, without phonons or spin–orbit coupling", "program": "dft", "known_error": "In our tests HSE06 closed several narrow gaps, of up to 0.3 eV, and an optical one of 0.75 eV. A zero can also be false where the real crystal has a lower symmetry."}, "structure": {"cell": {"a": 2.734, "c": 26.951}, "sites": [["Rh", "3a", 0, 0, 0], ["Ir", "3a", 0, 0, 0.4117], ["Pd", "3a", 0, 0, 0.1627], ["Pt", "3a", 0, 0, 0.5829]], "relaxed_in": "r²SCAN", "starting_structure": "a calculated one from the Alexandria database"}, "values": {"band_gap_eV": 0.0, "band_gap_with_spin_orbit_eV": null}, "ground_state": {"method": "r²SCAN", "program": "dft", "energy_above_hull_meV_per_atom": 60, "band_gap_eV": 0.0, "band_gap_with_spin_orbit_eV": 0.0, "magnetic_order": "none"}, "notes_on_the_results": {"notes": ["HSE06 with spin–orbit coupling wasn't run, since so plain a metal would have no gap with it either."]}, "run_times": {"this_property": ["HSE06 single point with band energies (4 atoms, 256 k-points, bands at 8 k-points): 25 s on 16 vCPUs (AMD EPYC)."]}}